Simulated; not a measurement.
{"formula": "Nd4RhBr5", "space_group": "C2/m", "property": "band gap", "method": {"name": "HSE06, without phonons or spin–orbit coupling", "program": "our DFT code", "known_error": "In our tests HSE06 closed several narrow gaps, of up to 0.3 eV, and an optical one of 0.75 eV. A zero can also be false where the real crystal has a lower symmetry."}, "notes": ["The calculation keeps the crystal's symmetry, so it could miss a gap that needs orbitals or charges to order, or atoms to pair.", "The remaining notes are on the crystal's structure and ground state.", "Nd is calculated as trivalent, with its 4f electrons held in the core, so their moment and levels are left out. Its PAW file is pslibrary's, regenerated with an added f projector that was set by agreement with VASP.", "Nd is really divalent in salts such as its diiodide, but is held trivalent here. This crystal's salt-forming anions can't take three electrons from each Nd, so it may really hold Nd²⁺, with another gap, volume and energy, or lie above a mixture that does."], "values": {"band_gap_eV": 0.0}, "structure": {"cell": {"a": 18.912, "b": 4.035, "c": 8.609, "beta": 105.44}, "sites": [["Nd", "4i", 0.1554, 0, 0.0946], ["Nd", "4i", 0.4984, 0, 0.7803], ["Rh", "2a", 0, 0, 0], ["Br", "2c", 0, 0, 0.5], ["Br", "4i", 0.3281, 0, 0.1625], ["Br", "4i", 0.3288, 0, 0.6424]], "relaxed_in": "r²SCAN+rVV10", "starting_structure": "a calculated one from the Alexandria database"}, "ground_state": {"method": "r²SCAN+rVV10", "program": "our DFT code", "energy_above_hull_meV_per_atom": 23, "band_gap_eV": 0.0, "magnetic_order_without_4f_moments": "none"}, "run_times": {"this_property": ["Our DFT code, HSE06 single point with band energies (10 atoms, 80 k-points, bands at 11 k-points): 5.7 min on 32 vCPUs (Intel Xeon).", "Our DFT code, HSE06 single point (10 atoms, 80 k-points): 2.1 min on 32 vCPUs (Intel Xeon).", "Together these used 4.2 vCPU-hours."]}}